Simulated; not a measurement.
{"formula": "Sc4SiAsSe2", "space_group": "P2/m", "property": "relaxed structure and formation energy", "method": {"name": "r²SCAN", "program": "dft", "known_error": "On compounds other than oxides and halides in our tests, it missed measured formation enthalpies by 0.06 eV per atom and volumes by 1.6% on average. Its competing phases and elements may have used any of our builds. Put on one zero, their energies agreed within 0.13 meV per atom in nine of ten, but about one magnetic run in fifty ended in another state."}, "notes": ["A learned potential took the relaxation's first steps, and DFT finished it. No distortion of lower symmetry was looked for, except any that an order of spins or orbitals brings, so the crystal may be unstable against one.", "The hull is built from a list of measured and predicted phases of these elements, in the same method. Most of those were relaxed by a learned potential and then loosely by DFT, which in a few left the potential's cell as it was.", "In our tests the cohesive energies of 22 transition metals missed by 0.4 eV per atom on average, and a compound carries its elements' errors in proportion.", "The states at the Fermi level are averaged over about 0.1 eV.", "A label such as Sc1 counts that element's sites, in the structure's order.", "The formation energy is relative to hcp Sc (ferromagnetic in r²SCAN, unlike the real metal; the moments lower that metal by about 40 meV per Sc atom), diamond Si, black As (not its usual form) and trigonal Se.", "Our list of phases has no other structure of this formula, so none was compared."], "structure": {"cell": {"a": 6.699, "b": 3.861, "c": 6.743, "beta": 109.27}, "sites": [["Sc", "2m", 0.2505, 0, 0.7654], ["Sc", "2n", 0.2418, 0.5, 0.2354], ["Si", "1a", 0, 0, 0], ["As", "1e", 0.5, 0.5, 0], ["Se", "1f", 0, 0.5, 0.5], ["Se", "1g", 0.5, 0, 0.5]], "relaxed_in": "r²SCAN", "before_relaxation": {"source": "a calculated one from the Alexandria database", "space_group": "P2/m", "cell": {"a": 6.703, "b": 3.864, "c": 6.748, "beta": 109.22}, "sites": [["Sc", "2m", 0.2503, 0, 0.7644], ["Sc", "2n", 0.2418, 0.5, 0.2361], ["Si", "1a", 0, 0, 0], ["As", "1e", 0.5, 0.5, 0], ["Se", "1f", 0, 0.5, 0.5], ["Se", "1g", 0.5, 0, 0.5]]}}, "values": {"formation_energy_eV_per_atom": -1.563, "energy_above_hull_meV_per_atom": 8, "cohesive_energy_eV_per_atom": 5.15, "band_gap_eV": 0.0, "states_at_fermi_level_per_eV_per_atom": 0.25, "unenhanced_sommerfeld_coefficient_mJ_per_K2_per_mol_of_atoms": 0.59, "density_g_per_cm3": 4.45, "volume_Å3_per_atom": 20.58, "magnetic_order": "none", "dimensions_of_bonding": 3, "is_polar": false, "nearest_neighbours_Å": {"Sc–Si": 2.66, "Sc–As": 2.7, "Sc–Se": 2.78}, "neighbours": {"Sc1": "1 Si at 2.66 Å, 2 As at 2.70 Å and 3 Se (2 at 2.79 and 1 at 2.82 Å)", "Sc2": "2 Si at 2.68 Å, 1 As at 2.71 Å and 3 Se (1 at 2.78 and 2 at 2.80 Å)", "Si": "6 Sc (2 at 2.66 and 4 at 2.68 Å) [octahedron]", "As": "6 Sc (4 at 2.70 and 2 at 2.71 Å)", "Se1": "6 Sc (2 at 2.78 and 4 at 2.79 Å)", "Se2": "6 Sc (4 at 2.80 and 2 at 2.82 Å)"}, "shortest_distances_of_other_pairs_Å": {"Sc–Sc": 3.71, "Si–Si": 3.86}, "lowest_mixture_of_other_formulas": [{"formula": "Sc2AsSe", "space_group": "P6_3/mmc", "share_of_atoms": 0.5, "formation_energy_eV_per_atom": -1.767, "structure_is_from": "Alexandria"}, {"formula": "Sc3SiSe2", "space_group": "C2/c", "share_of_atoms": 0.375, "formation_energy_eV_per_atom": -1.545, "structure_is_from": "Alexandria"}, {"formula": "ScSi", "space_group": "Cmcm", "share_of_atoms": 0.125, "formation_energy_eV_per_atom": -0.87, "structure_is_from": "the Materials Project"}], "energy_above_that_mixture_meV_per_atom": 8}, "notes_on_the_results": {"notes": ["Through its 2 As and 3 Se, Sc1 shares edges with 8 Sc, and corners with 9 Sc (Sc–As/Se–Sc 87 to 180°). Through its 1 As and 3 Se, Sc2 shares edges with 5 Sc, and corners with 10 Sc (Sc–As/Se–Sc 87 to 180°). That count leaves out Si.", "No lower state came from starting with parallel spins."]}, "run_times": {"relaxation_and_ground_state": ["The learned potential PET-MAD, first guess at the structure, which DFT may not use (8 atoms): 13 s on 4 vCPUs (AMD EPYC).", "r²SCAN single point, 2 runs (8 atoms): 12 s (54 k-points, spin-polarised) and 13 s (224 k-points, light settings) on 4 vCPUs (AMD EPYC).", "r²SCAN single point, 3 runs (8 atoms): from 7 s (224 k-points, spin-polarised, light settings) to 12 s (560 k-points) on 16 vCPUs (AMD EPYC), summing to 27 s.", "r²SCAN relaxation (8 atoms, 240 k-points, 5 steps): 14 s on 16 vCPUs (AMD EPYC).", "r²SCAN single point with band energies (8 atoms, 250 k-points, bands at 384 k-points): 13 s on 16 vCPUs (AMD EPYC).", "Together these used 17 vCPU-minutes."]}}